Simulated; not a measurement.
{"formula": "Cs2CaF4", "space_group": "I4/mmm", "property": "large polarons", "method": {"name": "r²SCAN, by Fröhlich's model and Feynman's solution of it, from the band masses, the Born charges and the vibrations at Γ", "program": "dft", "known_error": "In our tests on six simple semiconductors and halides, the electrons' coupling lay within 20% of the value that follows from measurements in five (listed by Devreese, arXiv:cond-mat/0004497) and was half of it in CuCl (whose measured phonon we took from memory), and holes, edges of d or f bands and compounds of Pb, Bi or Po weren't tested."}, "notes": ["Masses are in electron masses, at the polar phonons' energy from each band edge, and α is the Fröhlich coupling. The model leaves out short-range forces, which can trap a carrier whatever its α.", "Here k is in the reciprocal vectors of the cell that is given.", "The remaining notes are on the crystal's structure and ground state.", "The gap of a halide in r²SCAN is typically 25 to 35% too narrow, by our tests."], "caution": "Some of these results are doubtful; see the notes after them.", "values": {"electron_frohlich_coupling": 4.77, "electron_polaron_binding_meV": 165, "electron_polaron_mass_m_e": 1.7, "hole_frohlich_coupling": null, "hole_polaron_binding_meV": null, "hole_polaron_mass_m_e": null, "mean_longitudinal_polar_phonon_meV": 32}, "structure": {"cell": {"a": 4.491, "c": 14.869}, "sites": [["Cs", "4e", 0, 0, 0.3508], ["Ca", "2a", 0, 0, 0], ["F", "4c", 0, 0.5, 0], ["F", "4e", 0, 0, 0.1513]], "relaxed_in": "r²SCAN", "starting_structure": "a calculated one from the Materials Project"}, "ground_state": {"method": "r²SCAN", "program": "dft", "energy_above_hull_meV_per_atom": 0, "magnetic_order": "none"}, "notes_on_the_results": {"notes": ["ε∞ is 2.24 and ε₀ is 8.32, and 1/ε∞ − 1/ε₀, as a mean over directions, is 0.326. The longitudinal polar modes that screen most lie between 16 and 55 meV. One mean stands for them only roughly.", "Electrons, at Γ: the conductivity mass is 0.48, and α uses ⟨√m⟩² = 0.48. Summed over the polar modes, α is 4.77, and with a mean phonon of 32 meV the length √(ħ/2mω) is 15.7 Å. The polaron is bound by 165 meV, and its mass is 1.7.", "Holes, at the zone-boundary point k = (0.5, 0.5, 0): the conductivity mass is 4.0, and α uses ⟨√m⟩² = 5.8, over 2 bands. Summed over the polar modes, α is 16.33, and with a mean phonon of 32 meV the length √(ħ/2mω) is 4.5 Å. The polaron is bound by 1010 meV, and its mass is 36000. With the band's anisotropy, the coupling is taken to add to the polaron's mass as α = 26.37 would in a round band. The bands' mixing, which is left out, would make the polaron heavier. By direction and band, the masses run from about 1.2 to 24 or more, so one mass stands for them only roughly. The polaron's binding and mass are unsure, since so strongly coupled a carrier may well trap itself and hop, which a large polaron's model doesn't describe. None of these numbers for the holes counts as a value, since in r²SCAN another valley at a point near k = (0.25, 0, 0), or a flat stretch of the band, lies within 0.05 eV of their edge, and the model leaves that out."]}, "run_times": {"this_property": ["r²SCAN DFPT Γ-point phonons, permittivity and Born charges with their ground state (7 atoms, 75 k-points, further k-points of its own for the field's response): 20 s on 4 vCPUs (AMD EPYC).", "r²SCAN single point with band energies, 5 runs (7 atoms, 75 k-points): from 3 s (bands at 11 k-points) to 6 s (bands at 49 k-points) on 4 vCPUs (AMD EPYC), summing to 22 s.", "Together these used 2.8 vCPU-minutes."]}}